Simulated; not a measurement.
{"material": "amorphous Al₇₇La₂₃ oxide", "nominal_atomic_percent": {"Al": 30.8, "La": 9.2, "O": 60.0}, "how_its_cells_were_made": "The learned potential PET-MAD-S 1.6 cooled 6 melts of about 100 atoms (starting temperature 3400 to 4200 K) at 74 to 92 K/ps, with its pressure corrected to DFT's, to 45% of their starting temperature, and then to 300 K in a few ps. VASP, in r²SCAN+rVV10 without spin, then relaxed each glass's atoms and volume at 0 K. Springs kept the hot anions from pairing. So fast a quench leaves more disorder than a real glass has, and the composition may really crystallise or unmix.", "cell": "Number 6 of 6. One cell's values scatter about the glass's.", "atoms_in_the_cell": {"Al": 31, "La": 9, "O": 60}, "structure": {"method": "A learned potential's quench, last relaxed in r²SCAN+rVV10 by our DFT code.", "cubic_cell_side_angstrom": 10.807, "positions_angstrom": {"Al": [[7.26, 5.26, 2.86], [2.92, 3.22, 4.64], [10.38, 0.55, 1.98], [5.73, 8.13, 0.28], [2.98, 8.9, 5.51], [5.25, 5.42, 1.21], [3.63, 7.89, 8.53], [2.26, 1.81, 2.07], [8.59, 5.87, 8.18], [10.2, 10.59, 9.13], [0.48, 7.49, 9.26], [6.61, 8.06, 3.08], [5.87, 5.38, 9.34], [5.5, 0.09, 6.83], [9.29, 8.0, 4.04], [2.39, 3.66, 7.79], [5.1, 2.73, 2.36], [8.57, 5.36, 5.21], [0.06, 9.12, 6.52], [3.07, 5.99, 5.79], [0.55, 2.44, 10.06], [3.18, 3.95, 0.03], [8.09, 3.09, 9.2], [7.54, 9.1, 8.63], [5.1, 2.71, 9.01], [0.75, 5.74, 4.07], [0.03, 2.78, 3.93], [1.38, 8.53, 2.88], [0.54, 6.11, 6.72], [10.22, 3.38, 7.26], [2.84, 7.03, 0.3]], "La": [[4.77, 10.53, 3.5], [10.07, 4.68, 0.85], [7.13, 0.4, 0.36], [2.2, 10.03, 0.07], [9.39, 8.27, 0.86], [5.99, 3.46, 5.9], [8.88, 0.76, 5.74], [2.32, 0.6, 7.39], [6.11, 7.28, 6.33]], "O": [[7.7, 5.35, 6.7], [6.12, 4.1, 2.03], [0.06, 4.35, 3.1], [0.74, 1.69, 1.18], [3.58, 7.67, 6.64], [8.0, 6.84, 4.44], [7.74, 4.86, 9.37], [1.54, 9.74, 5.92], [8.64, 2.65, 7.57], [0.21, 7.66, 7.53], [10.23, 6.54, 10.25], [2.34, 4.85, 4.43], [1.54, 6.91, 5.34], [4.04, 8.25, 10.62], [6.26, 9.48, 7.51], [5.9, 8.73, 4.51], [2.09, 5.28, 7.2], [7.06, 8.93, 10.32], [7.73, 4.21, 4.22], [10.45, 2.76, 5.64], [6.61, 0.96, 5.72], [3.53, 2.88, 1.45], [0.06, 9.1, 9.85], [2.19, 7.05, 9.44], [5.96, 1.26, 2.13], [1.75, 2.22, 3.73], [2.97, 2.82, 6.35], [5.81, 9.04, 1.79], [10.18, 5.12, 7.79], [3.09, 0.29, 1.88], [1.4, 3.9, 10.7], [8.17, 7.56, 8.14], [9.3, 10.8, 0.74], [1.72, 7.9, 1.25], [0.83, 2.88, 8.19], [4.06, 10.37, 5.88], [6.68, 2.22, 9.78], [5.06, 6.78, 8.53], [8.47, 10.56, 8.92], [10.29, 5.6, 5.35], [0.03, 7.33, 3.28], [5.6, 4.08, 8.04], [4.48, 2.67, 4.01], [0.39, 9.85, 2.31], [10.52, 10.63, 7.38], [5.93, 6.46, 2.67], [4.73, 5.43, 5.6], [8.27, 8.75, 2.81], [9.59, 9.11, 5.33], [3.02, 9.58, 8.63], [0.83, 0.76, 9.58], [3.28, 3.0, 9.19], [3.44, 5.58, 1.0], [2.88, 8.77, 3.76], [4.97, 4.24, 10.46], [4.85, 1.27, 7.95], [9.82, 1.44, 3.4], [9.58, 2.83, 10.17], [6.1, 6.44, 0.07], [8.52, 5.92, 1.84]]}}, "density": {"method": "The volume that VASP's r²SCAN+rVV10 gave after the learned potential's quench.", "known_error": "It was 4% from the measured density (root mean square) in 45 oxide glasses and dense films.", "g_per_cm3": 4.01}, "thermal_conductivity": {"method": "Calculated by the harmonic theory of Allen and Feldman, in r²SCAN+rVV10 without spin, by our plane-wave PAW DFT code. That relaxed the cell's atoms again at its volume, to 0.003 eV/Å, and found its force constants by perturbation theory, at 500 eV and Γ. They were interpolated to 4×4×4 wavevectors, with the long-ranged forces of the Born charges. A mode's diffusivity sums its couplings to the others by the heat flux, and we gave that sum's delta function a Gaussian's standard deviation of 1.3 meV, which is four spacings of the lower half of the modes. The modes have Bose–Einstein statistics, and the structure is frozen at every temperature. Anharmonicity, the long free paths of sound waves, any electrons' heat and a film's interfaces are left out.", "known_error": "It usually reads low, and it failed its check on films. For about 55 bulk oxide glasses at room temperature, it gave a median 0.8 of the measured value, and 0.65 to 1.1 for eight in ten. About a quarter of those were measured as diffusivities, which we multiplied by our own heat capacities. For 19 oxide and nitride films the median was 0.8 too, but that range was 0.5 to 1.6, and it predicted the changes between one laboratory's films no better than assuming none. In–Zn and In–Ga–Zn oxides read 0.45 to 0.75, and no oxide of Hf or Zr could be checked. Other temperatures are nearly unchecked, and the cold values can be much lower still, as Si₃N₄'s was at 100 K.", "at_300_k_w_per_m_k": 0.987, "along_x_y_and_z_at_300_k_w_per_m_k": [0.994, 0.941, 1.03], "by_temperature_w_per_m_k": {"100 K": 0.414, "150 K": 0.622, "200 K": 0.781, "250 K": 0.9, "300 K": 0.987, "400 K": 1.1, "500 K": 1.17, "600 K": 1.21}}, "dielectric_response": {"method": "Perturbation theory in r²SCAN+rVV10 by our DFT code, on a shifted 2×2×2 mesh, with the ions' part from the harmonic modes at Γ. One soft mode can dominate that part in a cell.", "known_error": "These weren't themselves checked against measurements. In 356 oxide cells both constants were a median 2% above those of a method in VASP, whose static constant erred by about 25% against measured oxides. That one was 1.6 to 1.8 times too high for five of nine films with much La or Zr, and only 0.4 to 0.6 of the four highest measured constants, those of Nb₂O₅, SrTa₂O₆, LaLuO₃ and a bismuth borate.", "electronic_dielectric_constant": 3.11, "static_dielectric_constant": 11.9, "mean_born_charges_e": {"Al": 2.71, "La": 3.92, "O": -1.99}}, "run_times": ["r²SCAN+rVV10 relaxation, perturbation theory with a field and Allen–Feldman sums in our DFT code (100 atoms): 404 s on 16 vCPUs (AMD EPYC)."]}